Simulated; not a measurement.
{"formula": "NaI3O8", "space_group": "P-4", "property": "point defect", "of": {"defect": "interstitial Cu"}, "method": {"name": "r²SCAN supercell at one k-point, searched from several starting structures in PBEsol, corrected for its size, and set against HSE06's band edges", "program": "VASP 6.6.1, with our DFT code for the band edges and the permittivity, and pydefect 0.10.1 for the correction", "known_error": "Twenty-nine levels of Ti to Cu, nearly all in tetrahedral semiconductors, were 0.2 eV from measured ones on average, but both in gaps of over 3.5 eV were 0.8 too high; formation energies were 0.5 eV off for Schottky and Frenkel pairs, nearly all in halides, and a like calculation of neutral oxygen vacancies was 0.8 eV off."}, "notes": ["Charges from +3 to −3 were calculated, in a supercell of 48 atoms whose images lie 10.0 Å apart. There, at one mean-value k-point, away from Γ, VASP relaxed 17 defect structures with PBEsol, and then, with r²SCAN, the best at each charge that the defect held. A relaxation stops, often at its first step in the second functional, once it is predicted to gain under 4 meV more in the first or 8 meV in the second, and that gain is counted. One that runs out of steps may have up to 50 meV left. The size correction (after Kumagai and Oba) uses a static permittivity of 7.1 to 17.6 by axis.", "The band edges are HSE06's, by our DFT code, 4.6 eV apart. Aligned by the mean electrostatic potential, HSE06's valence-band top lies 0.65 eV below r²SCAN's, and its conduction-band bottom 0.29 eV above r²SCAN's, whose gap is 3.72 eV with the supercell's settings. These values leave out spin–orbit coupling, which narrows the ground state's gap by 0.09 eV. Unless it is said below, a deep level stays put while those edges move, so its depth changes by that edge's shift.", "Each charge's spin was chosen at a k-point that splits degenerate levels, and in PBEsol unless another came close there, so a higher one may be the true one. Only its likeliest places were calculated, so a lower one may have been missed. Only the nearest neighbours are listed, so longer bonds may be left out.", "The remaining notes are on the crystal's structure and ground state.", "The gap in r²SCAN is typically 20 to 30% too narrow, by our tests."], "caution": "Some of these results are doubtful; see the notes after them.", "values": {"stable_charges": null, "transition_levels": null, "formation_energy_with_fermi_level_at_valence_band_top_eV": null, "formation_energy_with_fermi_level_in_mid_gap_eV": null}, "structure": {"cell": {"a": 8.15, "c": 5.766}, "sites": [["Na", "1a", 0, 0, 0], ["Na", "1c", 0.5, 0.5, 0], ["I", "2g", 0, 0.5, 0.1059], ["I", "4h", 0.23, 0.2482, 0.613], ["O", "4h", 0.0133, 0.2257, 0.6583], ["O", "4h", 0.0891, 0.7343, 0.1412], ["O", "4h", 0.1675, 0.4472, 0.3017], ["O", "4h", 0.2682, 0.4272, 0.7873]], "relaxed_in": "r²SCAN", "starting_structure": "a calculated one from the Materials Project"}, "ground_state": {"method": "r²SCAN", "program": "our DFT code", "energy_above_hull_meV_per_atom": 0, "magnetic_order": "none"}, "notes_on_the_results": {"notes": ["The defect's levels aren't settled, since at a charge of −2 and −3 the whole cell rearranged. Started from the same rearrangement, the perfect supercell gains nothing that matters in PBEsol, so the rearrangement is the defect's own, and reaches too far for this cell.", "The study goes on without counting those runs of the defect, so none of the numbers below is settled. That leaves no calculated state at a charge of −2 and −3, though one there may be stable. It may lie far lower, so any formation energy below may be far too high, and any charge beyond those that were calculated is a guess. As the Fermi level rises through the gap, the defect's charge goes from +3 to +2, then +1, then −1. (+3/+2) lies 0.21 eV above the valence-band top and 4.44 eV below the conduction-band bottom. (+2/+1) lies 1.97 eV above the valence-band top and 2.68 eV below the conduction-band bottom. (+1/−1) lies 2.69 eV above the valence-band top and 1.96 eV below the conduction-band bottom. It takes more than one electron at once (negative U), and there the charge 0 lies 0.36 eV higher.", "At a charge of +1, it has 3 O at 1.90 to 2.28 Å. At a charge of +2, with one unpaired electron and 64% of the atoms' spin on one Cu, it has 4 O at 1.93 to 2.07 Å. At a charge of +3, it has 4 O at 1.83 to 1.95 Å. At a charge of −1, it has 2 O at 1.86 to 1.90 Å, and one O atom has moved 1.2 Å off its site.", "Formation energy, not settled: 2.57 eV with the Fermi level in mid-gap (−1.94 eV at the valence-band top and 0.98 eV at the conduction-band bottom), with a chemical potential, counted from the element at 0 K, of −1.92 eV for Cu, in equilibrium with solid NaIO₃ from the Materials Project and solid NaCu(IO₃)₃ from the Materials Project. By these energies the crystal can't form from I₂ and O₂ at 1000 K and 1 bar (−1.06 eV for I and −1.10 eV for O), so the growth that needs the least of those gases is taken, whether or not it is the best. Where the energy is below zero, the defect would form until it had moved the Fermi level.", "At a charge of −1 the defect can capture a hole from the valence-band top, which frees 2.33 eV. Its luminescence isn't settled, since its levels aren't, so these numbers are only for information. The atoms then move, by 4.1 amu^½ Å in mass-weighted distance, and give 0.77 eV to phonons, so the emission peaks at 1.56 eV. Of that relaxation, 0.35 eV is the correction for the cell's size, mostly for the ions' polarisation beyond it. The motion and its forces are only those within the cell. By the forces that set off that motion, the phonons' mean energy is 39 meV, and so the Huang–Rhys factor is 20. That makes the band 0.41 eV wide at half its height in the cold, and 0.51 eV at 300 K. The two states' parabolas cross 0.79 eV up, which is the classical barrier to capture without light. Any error in HSE06's gap passes into these energies. This capture is at the level (0/−1), 2.33 eV above the valence-band top and 2.32 eV below the conduction-band bottom. That isn't among the levels above, since the state at a charge of 0 misses being stable by 0.36 eV where it comes nearest. In that state, with one unpaired electron and 78% of the atoms' spin on one Cu, one O and one I, it has 3 O at 1.86 to 2.07 Å, and one O atom has moved 0.9 Å off its site.", "At a charge of +3, −2 and −3 at least one starting structure didn't settle, or rearranged the whole cell, and is left out. Where Cu has a partly filled d or f shell, its levels are less sure, since r²SCAN misplaces such a shell. That near the valence-band top, and at so high a charge, (+3/+2) may not lie in the gap at all, given the error of the correction for the cell's size.", "These further numbers aren't settled. States at a charge of −2 and −3 aren't counted, since the whole cell rearranged. If they are counted, then by r²SCAN's own states, at +3, +2, +1, 0, −1, −2 and −3, (+1/−2) lies 2.09 eV below the conduction-band bottom, and the uncounted state at a charge of −3 misses being stable by 1.04 eV."]}, "run_times": {"this_property": ["Our DFT code, r²SCAN single point (24 atoms, 24 k-points): 20 s on 4 vCPUs (Intel Xeon).", "Our DFT code, HSE06 single point with band energies (24 atoms, 16 k-points, bands at 2 k-points): 1.9 min on 16 vCPUs (AMD EPYC).", "Our DFT code, r²SCAN single point with band energies (24 atoms, 54 k-points, bands at 4 k-points): 25 s on 4 vCPUs (AMD EPYC).", "Our DFT code, r²SCAN DFPT Γ-point phonons, permittivity and Born charges with their ground state (24 atoms, 24 k-points, 96-point k-mesh for the field's response in a reduced basis): 22 min on 16 vCPUs (Intel Xeon).", "pydefect, finite-size charge corrections, 21 runs: 1 to 2 s each on 4 vCPUs, summing to 36 s.", "Its runs, timed or not, include those on the perfect crystal, and any on an element, but not those behind its hull of competing phases."]}}